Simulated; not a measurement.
{"formula": "Ca2P2S6", "space_group": "R-3", "property": "relaxed structure and formation energy", "method": {"name": "r²SCAN+rVV10", "program": "dft", "known_error": "On layered crystals in our tests, it missed measured formation enthalpies by 0.08 eV per atom and volumes by 1.9% on average. Its competing phases and elements may have used any of our builds. Put on one zero, their energies agreed within 0.13 meV per atom in nine of ten, but about one magnetic run in fifty ended in another state."}, "notes": ["The hull is built from a list of measured and predicted phases of these elements, in the same method. Most of those were relaxed by a learned potential and then loosely by DFT, which in a few left the potential's cell as it was.", "The formation energy is relative to fcc Ca, black P (measured enthalpies usually start from red P or else from white P, which lies higher) and orthorhombic S₈.", "The gap in r²SCAN+rVV10 is typically 20 to 30% too narrow, by our tests."], "values": {"formation_energy_eV_per_atom": -1.19, "energy_above_hull_meV_per_atom": 74, "cohesive_energy_eV_per_atom": 4.19, "band_gap_eV": 3.05, "gap_is_direct": false, "least_direct_gap_eV": 3.13, "density_g_per_cm3": 2.35, "volume_Å3_per_atom": 23.61, "magnetic_order": "none", "dimensions_of_bonding": 2, "is_polar": false, "nearest_neighbours_Å": {"P–S": 2.03, "Ca–S": 2.83}, "neighbours": {"Ca": "6 S (3 at 2.83 and 3 at 2.89 Å) [CaS₆ octahedron, angles 78 to 99°]", "P": "3 S at 2.03 Å and 1 P at 2.21 Å", "S": "1 P at 2.03 Å and 2 Ca at 2.83 and 2.89 Å"}, "shortest_distances_of_other_pairs_Å": {"Ca–Ca": 3.8}, "lowest_mixture_of_other_formulas": [{"formula": "CaS", "space_group": "Fm-3m", "share_of_atoms": 0.4, "formation_energy_eV_per_atom": -2.485, "structure_is_from": "the Materials Project"}, {"formula": "P4S9", "space_group": "P2_1/c", "share_of_atoms": 0.325, "formation_energy_eV_per_atom": -0.213, "structure_is_from": "the Materials Project"}, {"formula": "P4S7", "space_group": "P2_1/c", "share_of_atoms": 0.275, "formation_energy_eV_per_atom": -0.223, "structure_is_from": "the Materials Project"}], "energy_above_that_mixture_meV_per_atom": -65}, "structure": {"cell": {"a": 6.496, "c": 19.384}, "sites": [["Ca", "6c", 0, 0, 0.1831], ["P", "6c", 0, 0, 0.443], ["S", "18f", 0.0431, 0.32, 0.5861]], "relaxed_in": "r²SCAN+rVV10", "before_relaxation": {"source": "a calculated one from the Open Quantum Materials Database", "space_group": "R-3", "cell": {"a": 6.534, "c": 20.467}, "sites": [["Ca", "6c", 0, 0, 0.1674], ["P", "6c", 0, 0, 0.4455], ["S", "18f", 0.0026, 0.301, 0.5829]]}}, "notes_on_the_results": {"notes": ["DFT reaches this structure both by itself and after a learned potential has taken the relaxation's first steps. No distortion of lower symmetry was looked for, except any that an order of spins or orbitals brings, so the crystal may be unstable against one.", "Through its 6 S, Ca shares edges with 3 Ca, and corners with 6 P. Through its 3 S, P shares corners with 6 Ca.", "The strongest bonds, judged by their lengths, form layers, and the shortest contact between those is S–S at 3.76 Å.", "The crystal lies 74 meV per atom above another structure of this formula, one from the Materials Project in space group P2_1/c. That structure has a formation energy of −1.264 eV per atom and 21.7 Å³ per atom, and is listed with 20 atoms in its primitive cell. On its own mesh of k-points, that structure's gap is 3.5 eV in r²SCAN+rVV10. The Materials Project or the COD lists a sample in that space group.", "No moments survive from a start with parallel spins.", "The band gap is indirect, from the zone-boundary point k = (0, 0.5, 1) to a point near k = (0.32, 0.33, 0.03). The least direct gap lies at a point near k = (0.69, −0.36, 0.17). Here k is in the reciprocal axes of the conventional cell."]}, "run_times": {"relaxation_and_ground_state": ["The learned potential PET-MAD, first guess at the structure, which DFT may not use (10 atoms): 12 s on 4 vCPUs (Intel Xeon).", "r²SCAN+rVV10 single point, 2 runs (10 atoms, 50 k-points, spin-polarised): 11 to 12 s each on 4 vCPUs (AMD EPYC).", "r²SCAN+rVV10 relaxation, 2 runs (10 atoms): 7 s (196 k-points, 2 steps) and 9 s (50 k-points, 8 steps) on 16 vCPUs.", "r²SCAN+rVV10 relaxation (10 atoms, 25 k-points, 7 steps): 12 s on 4 vCPUs (AMD EPYC).", "r²SCAN+rVV10 single point with band energies (10 atoms, 50 k-points, bands at 65 k-points): 6 s on 16 vCPUs (AMD EPYC).", "r²SCAN+rVV10 single point with band energies, 2 runs (10 atoms, 50 k-points): 10 s (bands at 30 k-points) and 12 s (bands at 52 k-points) on 4 vCPUs (AMD EPYC).", "Together these used 10 vCPU-minutes."]}}